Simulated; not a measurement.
{"formula": "BaLa5In6", "space_group": "P2/m", "property": "optical response and colour of a metal", "method": {"name": "r²SCAN", "program": "dft", "known_error": "In our tests on 21 metals, its reflectance near 633 nm missed the measured one by 4 percentage points in the median, but by 19 to 28 in copper, TiN and AuAl₂, and in an earlier test by 38 in VN."}, "notes": ["The spectrum is that of independent particles, without local fields or spin–orbit coupling. The free electrons' damping isn't calculated, but taken as 0.1 eV. The transitions between bands are smeared by 0.1 eV, and their lifetimes, which would smooth peaks and dips, are left out.", "A reflectance is a flat surface's at normal incidence, and the colour is that of its mirror reflection in daylight. They and ε are means over polarisations. The film is free-standing and has that mean ε, and the sunlight is AM1.5G. The sphere is far smaller than the wavelength, and a value for a range is a mean over photon energy.", "r²SCAN misplaces the f levels of La, so the transitions from or to them are unreliable.", "The lowest plasmon is taken as the first energy at which ε₁ rises through zero with an ε₂ under 2, or under 5 if that zero is sharp. The strongest peak of energy loss can lie far higher. Over 8 eV ε₁ often grazes zero, so the plasmon can be many eV wide, and another zero could have counted. Its energy hasn't been tested against measurement."], "structure": {"cell": {"a": 5.795, "b": 7.774, "c": 8.903, "beta": 108.26}, "sites": [["Ba", "1a", 0, 0, 0], ["La", "1b", 0, 0.5, 0], ["La", "2m", 0.3922, 0, 0.6721], ["La", "2n", 0.3953, 0.5, 0.6685], ["In", "2j", 0.5, 0.2661, 0], ["In", "4o", 0.1013, 0.2554, 0.351]], "relaxed_in": "r²SCAN", "starting_structure": "a calculated one from the Alexandria database"}, "values": {"unscreened_plasma_energy_of_free_electrons_eV": 2.53, "least_unscreened_plasma_energy_over_polarisations_eV": 2.19, "polarisation_of_plasmon_and_onset": "in the direction in which the crystal conducts best", "lowest_plasmon_eV": 11.24, "interband_onset_eV": null, "reflectance_percent": {"450 nm": 56, "550 nm": 60, "633 nm": 60, "650 nm": 59}, "permittivity_at_633_nm": {"ε1": -3.8, "ε2": 24}, "interband_ε2": {"0.5 eV": 52, "0.75 eV": 39, "1 eV": 33, "1.25 eV": 30, "1.5 eV": 30, "2 eV": 23, "3 eV": 10, "5 eV": 5.7}, "plasmonic_quality_−ε1/ε2_at_633_nm": 0.16, "colour_CIELAB": {"L*": 82, "a*": -1, "b*": 4, "C*": 4}, "sunlight_absorbed_by_an_opaque_piece_percent": 41, "daylight_through_a_10_nm_film_percent": 23, "width_of_hyperbolic_range_eV": 0.0, "absorption_of_a_small_sphere_in_water_um2_per_um3": {"400 to 700 nm": 18, "700 to 1350 nm": 4.6}, "mean_interband_ε2_from_800_to_2500_nm": 36}, "ground_state": {"method": "r²SCAN", "program": "dft", "energy_above_hull_meV_per_atom": 44, "magnetic_order": "none"}, "notes_on_the_results": {"notes": ["The free electrons' plasma energy is 2.53 eV (2.8 perpendicular to the bc plane, 2.6 along b and 2.2 along c). The plasmon is given for light polarised in the direction in which the crystal conducts best. That polarisation's ε₁ first rises through zero at 0.62 eV, but with an ε₂ of 47 that is too damped to count as a plasmon. The lowest zero that is sharp, or has little loss, is the plasmon at 11.24 eV.", "For light polarised in the direction in which the crystal conducts best, the ε₂ of the transitions between bands is already over 1 at 0.3 eV, the lowest energy that is looked at, so no onset is given. A clear window, in which it stays under 1 just above the plasmon, is looked for only where the plasmon lies under 5 eV.", "At 633 nm, depending on the polarisation, the reflectance runs from 58 to 62%, a contrast of 4 points.", "The absorption of a small sphere of it in water has no strong, clear peak between 0.5 and 5 eV, but rises to 87 μm² per μm³ by 5 eV. The sphere's plasmon needs ε₁ near −3.5 and a small ε₂.", "From 1.02 eV to 1.81 eV, ε₁ is negative for one polarisation and positive for another, and that is the widest of several such stretches. But to count as hyperbolic it has to be larger in size than ε₂ in both, and no such range is 0.05 eV wide. Within that stretch it comes nearest at 1.60 eV, where ε is −2.9 + 25i at 41° from a and 3.6 + 29i at 22° from c."]}, "run_times": {"this_property": ["r²SCAN single point with independent-particle optics (12 atoms, 162 k-points, 240 bands, k·p interpolation between the k-points): 1.7 min on 16 vCPUs (AMD EPYC)."]}}